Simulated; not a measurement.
{"formula": "Sc3Zn3Al2", "space_group": "Cmcm", "property": "relaxed structure and formation energy", "method": {"name": "r²SCAN", "program": "dft", "known_error": "On alloys and other crystals with few anions or none in our tests, it missed measured formation enthalpies by 0.05 eV per atom and volumes by 1.5% on average. Its competing phases and elements may have used any of our builds. Put on one zero, their energies agreed within 0.13 meV per atom in nine of ten, but about one magnetic run in fifty ended in another state."}, "notes": ["A learned potential took the relaxation's first steps, and DFT finished it. No distortion of lower symmetry was looked for, except any that an order of spins or orbitals brings, so the crystal may be unstable against one.", "The hull is built from a list of measured and predicted phases of these elements, in the same method. Most of those were relaxed by a learned potential and then loosely by DFT, which in a few left the potential's cell as it was.", "In our tests the cohesive energies of 22 transition metals missed by 0.4 eV per atom on average, and a compound carries its elements' errors in proportion.", "The states at the Fermi level are averaged over about 0.1 eV.", "A label such as Sc1 counts that element's sites, in the structure's order.", "The formation energy is relative to hcp Sc (ferromagnetic in r²SCAN, unlike the real metal; the moments lower that metal by about 40 meV per Sc atom), hcp Zn and fcc Al.", "Our list of phases has no other structure of this formula, so none was compared."], "caution": "Some of these results are doubtful; see the notes after them.", "structure": {"cell": {"a": 4.149, "b": 10.388, "c": 13.617}, "sites": [["Sc", "4c", 0, 0.1443, 0.25], ["Sc", "8f", 0, 0.4256, 0.1155], ["Zn", "4c", 0, 0.8542, 0.25], ["Zn", "8f", 0, 0.1034, 0.0418], ["Al", "8f", 0, 0.2845, 0.5928]], "relaxed_in": "r²SCAN", "before_relaxation": {"source": "a calculated one from the Alexandria database", "space_group": "Cmcm", "cell": {"a": 4.196, "b": 10.415, "c": 13.67}, "sites": [["Sc", "4c", 0, 0.1457, 0.25], ["Sc", "8f", 0, 0.4258, 0.1145], ["Zn", "4c", 0, 0.86, 0.25], ["Zn", "8f", 0, 0.1048, 0.0419], ["Al", "8f", 0, 0.285, 0.5957]]}}, "values": {"formation_energy_eV_per_atom": -0.413, "energy_above_hull_meV_per_atom": 55, "cohesive_energy_eV_per_atom": 3.37, "band_gap_eV": 0.0, "states_at_fermi_level_per_eV_per_atom": 0.64, "unenhanced_sommerfeld_coefficient_mJ_per_K2_per_mol_of_atoms": 1.5, "density_g_per_cm3": 4.36, "volume_Å3_per_atom": 18.34, "magnetic_order": "ferromagnetic", "kind_of_order_is_decided_in_this_method": false, "net_moment_μB_per_formula_unit": 0.58, "dimensions_of_bonding": 3, "is_polar": false, "nearest_neighbours_Å": {"Zn–Zn": 2.43, "Zn–Al": 2.48, "Sc–Zn": 2.86}, "neighbours": {"Sc1": "5 Zn (2 at 2.87 and 3 at 3.01 Å), 4 Al at 3.07 Å and 6 Sc (2 at 3.45 and 4 at 3.58 Å)", "Sc2": "6 Zn (2 at 2.86, 2 at 2.95 and 2 at 3.00 Å), 4 Al (3 at 3.03 and 1 at 3.19 Å) and 5 Sc at 3.45 to 3.66 Å [1 more Zn at 3.49 Å]", "Zn1": "2 Al at 2.58 Å (112° apart) and 7 Sc (4 at 2.86 and 3 at 3.01 Å)", "Zn2": "1 Zn at 2.43 Å, 3 Al (2 at 2.48 and 1 at 2.63 Å) and 5 Sc (1 at 2.87, 2 at 2.95 and 2 at 3.00 Å)", "Al": "4 Zn (2 at 2.48, 1 at 2.58 and 1 at 2.63 Å) and 6 Sc (3 at 3.03, 2 at 3.07 and 1 at 3.19 Å)"}, "shortest_distances_of_other_pairs_Å": {"Al–Al": 3.35}, "lowest_mixture_of_other_formulas": [{"formula": "ScZnAl", "space_group": "P6_3mc", "share_of_atoms": 0.75, "formation_energy_eV_per_atom": -0.489, "structure_is_from": "our own calculations"}, {"formula": "ScZn", "space_group": "Pm-3m", "share_of_atoms": 0.25, "formation_energy_eV_per_atom": -0.407, "structure_is_from": "the Materials Project"}], "energy_above_that_mixture_meV_per_atom": 55}, "notes_on_the_results": {"notes": ["The magnetic order is undecided, since a rougher run with opposed spins, which are slight within the atomic spheres, ended near or below parallel spins and wasn't followed up. DFT often gives a metal weak moments that the real one lacks, so this one's may not be real."]}, "run_times": {"relaxation_and_ground_state": ["The learned potential PET-MAD, first guess at the structure, which DFT may not use (16 atoms): 15 s on 4 vCPUs (AMD EPYC).", "r²SCAN single point, 2 runs (16 atoms): 15 s (120 k-points, light settings) and 21 s (40 k-points, spin-polarised) on 4 vCPUs (AMD EPYC).", "r²SCAN single point, 11 runs: from 10 s (16 atoms, 324 k-points) to 35 s (16 atoms, 324 k-points, spin-polarised) on 16 vCPUs (AMD EPYC), summing to 3.4 min.", "r²SCAN relaxation, 5 runs (16 atoms): from 14 s (324 k-points, 3 steps) to 42 s (180 k-points, spin-polarised, 6 steps) on 16 vCPUs (AMD EPYC), summing to 2.1 min.", "r²SCAN single point with band energies (16 atoms, 324 k-points, bands at 147 k-points, spin-polarised): 47 s on 16 vCPUs (AMD EPYC).", "Together these used 1.7 vCPU-hours."]}}